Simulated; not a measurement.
{"formula": "La2MgHfO6", "space_group": "P2_1/c", "property": "electric field gradients and quadrupole couplings", "method": {"name": "r²SCAN", "program": "dft", "known_error": "In our tests on 74 crystals, 83 quadrupole couplings of various elements lay typically 10% from the measured ones, and within 25% four times in five, though small ones can be far off."}, "notes": ["The gradients are for atoms at rest. Vzz is the tensor's principal value of largest size. A coupling is the size of eQVzz/h, for the isotope's tabulated quadrupole moment Q (Stone, IAEA, INDC(NDS)-0833, 2021). A site's number counts its element's sites in the structure's order.", "Spin–orbit coupling is left out, which can move the gradients at and beside Hf. In our tests it moved some heavy elements' by next to nothing, and Bi's in Bi₂Se₃ by over half.", "The remaining notes are on the crystal's structure and ground state.", "The gap in r²SCAN is typically 20 to 30% too narrow, by our tests."], "caution": "Some of these results are doubtful; see the notes after them.", "values": {"sites": {"La": {"Vzz_1e21_V_per_m2": -12.6, "asymmetry": 0.15, "Vzz_axis": "at 50° to its shortest bond (to O)", "isotope": "139La", "quadrupole_coupling_size_MHz": 62.6, "highest_NQR_line_MHz": 13.4}, "Mg": {"Vzz_1e21_V_per_m2": 0.159, "asymmetry": 0.85, "isotope": "25Mg", "quadrupole_coupling_size_MHz": 0.764, "highest_NQR_line_MHz": 0.207}, "Hf": {"Vzz_1e21_V_per_m2": -4.18, "asymmetry": 0.92, "isotope": "177Hf", "quadrupole_coupling_size_MHz": 341, "highest_NQR_line_MHz": 66.4}, "O1": {"Vzz_1e21_V_per_m2": 1.91, "asymmetry": 0.35, "isotope": "17O", "quadrupole_coupling_size_MHz": 1.18, "highest_NQR_line_MHz": 0.346}, "O2": {"Vzz_1e21_V_per_m2": 1.79, "asymmetry": 0.28, "isotope": "17O", "quadrupole_coupling_size_MHz": 1.11, "highest_NQR_line_MHz": 0.328}, "O3": {"Vzz_1e21_V_per_m2": 0.98, "asymmetry": 0.77, "isotope": "17O", "quadrupole_coupling_size_MHz": 0.605, "highest_NQR_line_MHz": 0.166}}}, "structure": {"cell": {"a": 5.66, "b": 5.761, "c": 9.833, "beta": 124.92}, "sites": [["La", "4e", 0.2384, 0.0419, 0.7489], ["Mg", "2a", 0, 0, 0], ["Hf", "2d", 0.5, 0, 0.5], ["O", "4e", 0.1581, 0.2042, 0.451], ["O", "4e", 0.2443, 0.7079, 0.4484], ["O", "4e", 0.3463, 0.0296, 0.2516]], "relaxed_in": "r²SCAN", "starting_structure": "a calculated one from the Alexandria database"}, "ground_state": {"method": "r²SCAN", "program": "dft", "energy_above_hull_meV_per_atom": 0, "magnetic_order": "none"}, "notes_on_the_results": {"notes": ["Among the atoms of La, Vzz lies along 2 different directions.", "Where the asymmetry is near 1, Vzz's sign and axis say little."]}, "run_times": {"this_property": ["r²SCAN single point with electric field gradients (20 atoms, 150 k-points): 12 s on 16 vCPUs (AMD EPYC)."]}}